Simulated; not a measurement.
{"formula": "LiF", "space_group": "Fm-3m", "property": "the optical frequencies, with the atoms that move in each", "method": {"name": "lattice dynamics at Γ, starting from the crystal as relaxed in BEEF-vdW", "program": "VASP 6.6.1", "run_in": "BEEF-vdW", "as_run": ["VASP calculated the vibrations at Γ from displacements in BEEF-vdW, for the relaxed crystal."], "in_general": "The harmonic frequencies at the zone centre of the primitive cell are calculated in the ground state's own method and magnetic order, for a metal or an insulator. They leave out the longitudinal shift, anharmonicity and the rest of the zone, so they can't show that a crystal is stable. Against 15 or more crystals' measurements, r²SCAN's and HSE06's highest frequency was typically 2 or 3% off, more if soft. Our DFT code gives the force constants, or VASP the forces on displaced atoms, from which our own scripts take them. The scripts impose the crystal's symmetry and the acoustic sum rule, and find the modes."}, "notes": ["VASP calculated the vibrations at Γ from displacements in BEEF-vdW, for the relaxed crystal."], "structure": {"cell": {"a": 4.087}, "sites": [["Li", "4a", 0, 0, 0], ["F", "4b", 0.5, 0.5, 0.5]], "relaxed_in": "BEEF-vdW", "starting_structure": "a measured one from the Crystallography Open Database"}, "values": {"lowest_optical_vibration_at_Γ_in_cm⁻¹": 262, "highest_vibration_at_Γ_without_the_longitudinal_shift_in_cm⁻¹": 262}, "notes_on_the_results": {"notes": ["Optical vibrations at Γ in cm⁻¹: 262 (×3). Its kinetic energy is 73% Li and 27% F. In a polar crystal these are the transverse frequencies.", "Each element's frequency in cm⁻¹, if one of its atoms moved in every primitive cell, all in step, with the other atoms held, as a root mean square over sites and directions: Li 224 and F 135. That leaves out the forces between an atom and its own copies, the nearest 2.9 Å away, so an atom that moved alone could be far faster. The root mean square of all the frequencies at Γ, with the three acoustic ones as zero, is 185 cm⁻¹."]}, "run_times": {"this_calculation": ["VASP, BEEF-vdW forces in one displaced cell for Γ phonons, 4 runs (2 atoms, 8×8×8 k-mesh): 7 to 19 s each on 16 vCPUs, summing to 50 s."]}}